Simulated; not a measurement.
{"formula": "NiRu2Al3", "space_group": "Cmmm", "property": "relaxed structure and formation energy", "method": {"name": "r²SCAN", "program": "dft", "known_error": "On alloys and other crystals with few anions or none in our tests, it missed measured formation enthalpies by 0.05 eV per atom and volumes by 1.5% on average. Its competing phases and elements may have used one too. Put on one zero, their energies agreed within 0.13 meV per atom in nine of ten, but about one magnetic run in fifty ended in another state."}, "notes": ["A learned potential took the relaxation's first steps, and DFT finished it. No distortion of lower symmetry was looked for, except any that an order of spins or orbitals brings, so the crystal may be unstable against one.", "The hull is built from a list of measured and predicted phases of these elements, in the same method. Most of those were relaxed by a learned potential and then loosely by DFT, which in a few left the potential's cell as it was.", "In our tests the cohesive energies of 22 transition metals missed by 0.4 eV per atom on average, and a compound carries its elements' errors in proportion.", "The states at the Fermi level are averaged over about 0.1 eV.", "A label such as Al1 counts that element's sites, in the structure's order.", "The formation energy is relative to ferromagnetic fcc Ni, hcp Ru and fcc Al.", "Our list of phases has no other structure of this formula, so none was compared."], "structure": {"cell": {"a": 4.105, "b": 12.364, "c": 3.023}, "sites": [["Ni", "2a", 0, 0, 0], ["Ru", "4i", 0, 0.3393, 0], ["Al", "2c", 0.5, 0, 0.5], ["Al", "4j", 0, 0.1682, 0.5]], "relaxed_in": "r²SCAN", "before_relaxation": {"source": "a calculated one from the Alexandria database", "space_group": "Cmmm", "cell": {"a": 4.139, "b": 12.462, "c": 3.053}, "sites": [["Ni", "2a", 0, 0, 0], ["Ru", "4i", 0, 0.3395, 0], ["Al", "2c", 0.5, 0, 0.5], ["Al", "4j", 0, 0.1686, 0.5]]}}, "values": {"formation_energy_eV_per_atom": -0.782, "energy_above_hull_meV_per_atom": 0, "cohesive_energy_eV_per_atom": 5.45, "band_gap_eV": 0.0, "states_at_fermi_level_per_eV_per_atom": 0.22, "unenhanced_sommerfeld_coefficient_mJ_per_K2_per_mol_of_atoms": 0.52, "density_g_per_cm3": 7.4, "volume_Å3_per_atom": 12.78, "magnetic_order": "none", "dimensions_of_bonding": 3, "is_polar": false, "nearest_neighbours_Å": {"Ru–Al": 2.5, "Ni–Al": 2.55}, "neighbours": {"Ni": "8 Al (4 at 2.55 and 4 at 2.57 Å) and 4 Ru at 2.86 Å", "Ru": "8 Al (2 at 2.50, 4 at 2.55 and 2 at 2.60 Å), 2 Ni at 2.86 Å and 4 Ru (2 at 3.01 and 2 at 3.02 Å)", "Al1": "4 Ru at 2.50 Å, 4 Ni at 2.55 Å and 4 Al at 2.92 Å", "Al2": "6 Ru (4 at 2.55 and 2 at 2.60 Å), 2 Ni at 2.57 Å and 4 Al (2 at 2.88 and 2 at 2.92 Å)"}, "shortest_distances_of_other_pairs_Å": {"Ni–Ni": 3.02}, "lowest_mixture_of_other_formulas": [{"formula": "NiRu3Al4", "space_group": "Pmmm", "share_of_atoms": 0.667, "formation_energy_eV_per_atom": -0.759, "structure_is_from": "Alexandria"}, {"formula": "NiRuAl2", "space_group": "P4/mmm", "share_of_atoms": 0.333, "formation_energy_eV_per_atom": -0.778, "structure_is_from": "OQMD"}], "energy_above_that_mixture_meV_per_atom": -16}, "notes_on_the_results": {"notes": ["The relaxed crystal is itself among the listed phases, one from Alexandria.", "No lower state came from starting with parallel spins."]}, "run_times": {"relaxation_and_ground_state": ["The learned potential PET-OMat, first guess at the structure, which DFT may not use (6 atoms): 12 s on 4 vCPUs (AMD EPYC).", "r²SCAN single point, 5 runs (6 atoms): from 4 s (384 k-points, light settings) to 7 s (1,056 k-points) on 4 vCPUs (AMD EPYC), summing to 28 s.", "r²SCAN relaxation (6 atoms, 480 k-points, 5 steps): 9 s on 4 vCPUs (AMD EPYC).", "r²SCAN single point with band energies (6 atoms, 560 k-points, bands at 432 k-points): 9 s on 4 vCPUs (AMD EPYC 9R45).", "Together these used 3.9 vCPU-minutes."]}}